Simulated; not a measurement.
{"formula": "C16H13BN2", "space_group": "P2_1", "property": "band gap", "method": {"name": "HSE06, without phonons or spin–orbit coupling, but for the values that name the coupling", "program": "dft", "known_error": ""}, "notes": ["HSE06's band edges were sought on its k-mesh, at points where the ground state's bands lie at or near their edges, and where its own levels pointed to a narrower gap. So a place that symmetry doesn't fix is usually taken from those bands, and is only rough.", "Coordinates of k are in the reciprocal axes of the conventional cell."], "structure": {"cell": {"a": 10.722, "b": 5.34, "c": 11.352, "beta": 115.92}, "sites": [["C", "2a", 0.0048, -0.0104, 0.2626], ["C", "2a", 0.0544, 0.3996, 0.4267], ["C", "2a", 0.0734, 0.8739, 0.6814], ["C", "2a", 0.0984, 0.6684, 0.7642], ["C", "2a", 0.1324, 0.0174, 0.3704], ["C", "2a", 0.1605, 0.2233, 0.4548], ["C", "2a", 0.1822, 0.7147, 0.1019], ["C", "2a", 0.2055, 0.525, 0.191], ["C", "2a", 0.274, 0.0697, 0.0222], ["C", "2a", 0.2917, 0.8752, 0.1127], ["C", "2a", 0.3373, 0.4858, 0.2941], ["C", "2a", 0.3835, 0.2204, 0.0362], ["C", "2a", 0.4258, 0.8387, 0.2184], ["C", "2a", 0.4468, 0.6394, 0.3082], ["C", "2a", 0.4632, 0.5, 0.7684], ["C", "2a", 0.485, 0.6885, 0.8591], ["H", "2a", 0.0127, 0.3302, 0.8014], ["H", "2a", 0.0707, 0.5629, 0.4886], ["H", "2a", 0.0801, 0.743, 0.0218], ["H", "2a", 0.1219, 0.4004, 0.1822], ["H", "2a", 0.1524, 1.0165, 0.702], ["H", "2a", 0.1964, 0.6499, 0.8506], ["H", "2a", 0.172, 0.0987, 0.9425], ["H", "2a", 0.2106, 0.8748, 0.3866], ["H", "2a", 0.2591, 0.5788, 0.6585], ["H", "2a", 0.3553, 0.3303, 0.3608], ["H", "2a", 0.3695, 0.3697, 0.9669], ["H", "2a", 0.4011, 0.814, 0.8485], ["H", "2a", 0.411, 0.9544, 0.5337], ["B", "2a", 0.3062, 0.2615, 0.5717], ["N", "2a", 0.3348, 0.4612, 0.6629], ["N", "2a", 0.4207, 0.1028, 0.5923]], "relaxed_in": "r²SCAN+rVV10", "starting_structure": "a measured one from the Crystallography Open Database"}, "values": {"band_gap_eV": 2.88, "gap_type": "indirect, but nearly direct", "valence_top_at": "zone-boundary point k = (0, 0.5, 0.5)", "conduction_bottom_at": "near k = (0.47, 0.41, −0.45)", "least_direct_gap_eV": 2.9, "least_direct_gap_at": "near k = (0.46, 0.46, −0.44)", "band_gap_with_spin_orbit_eV": 2.88}, "ground_state": {"method": "r²SCAN+rVV10", "program": "dft", "energy_above_hull_meV_per_atom": 155, "band_gap_eV": 2.25, "magnetic_order": "none"}, "notes_on_the_results": {"notes": ["Spin–orbit coupling doesn't change the gap in r²SCAN on this structure, and so is taken not to change HSE06's.", "The remaining notes are on the crystal's structure and ground state.", "Its volume ends 6% smaller than in the measured structure from which it began. The calculation leaves out thermal and zero-point expansion."]}, "run_times": {"this_property": ["HSE06 single point with band energies (64 atoms, 30 k-points, bands at 8 k-points): 1.8 min on 32 vCPUs (Intel Xeon).", "r²SCAN single point, 2 runs (64 atoms): 16 s (24 k-points) and 16 s (64 k-points) on 16 vCPUs.", "r²SCAN single point with band energies, 3 runs (64 atoms, 24 k-points): from 31 s (bands at 61 k-points) to 65 s (bands at 53 k-points) on 16 vCPUs, summing to 2.6 min.", "r²SCAN+SOC single point with band energies (64 atoms, 24 k-points, with a search for the band edges over many further k-points): 4.8 min on 16 vCPUs (Intel Xeon).", "Together these used 3.1 vCPU-hours.", "Of these, the runs added for a study of the band edges with spin–orbit coupling (methods run: r²SCAN, r²SCAN+SOC) used 2.1 vCPU-hours.", "A calculation may also rest on runs that weren't added for it."]}}